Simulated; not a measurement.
{"formula": "LaPd2BiSb", "space_group": "P4/nmm", "property": "orbital make-up of the electronic states", "method": {"name": "r²SCAN, with Löwdin's projections of the states", "program": "our DFT code", "known_error": "In our tests on 61 crystals, our DFT code and VASP agreed within 0.05 eV on a centre and 1 point on a share nine times in ten, but another choice of orbitals often changes a share by 10 to 60% of itself, and typically moves a centre by 0.1 eV, or by 0.3 for an early metal's d and 0.7 for a metal's p."}, "notes": ["Our DFT code projects the states on free atoms' orbitals, made orthogonal by Löwdin's method, and our own script averages over energy, so counts and shares are approximate.", "A shell's centre is the mean energy of the middle 80% of its filled states, over all its element's atoms, and its marks are the means around their 10% and 90% points. Its count includes its share of the bonds, so a formally empty shell has one too.", "Energies are from the Fermi level, and states are counted down to −12 eV, or −17 for La 5d, Bi 6s, Bi 6p, Sb 5s and Sb 5p. A shell may have gaps between its marks, so its centre is a mean and needn't be a level. Weight in a distant band can pull a mark far out, and the centre too.", "Densities of states are of both spins, and are converged to about 5%, except beside narrow peaks and in dips. Those at the Fermi level are averaged over about 0.1 eV, so beside a steep edge they take in its tail.", "The rest of the states lies in shells that aren't named, such as most elements' outer s, or in no orbital, as between the atoms. Most metals' empty p shells aren't projected on, so their neighbours' counts and shares take in part of that weight.", "The d shell of La is wide enough to take in part of the neighbours' states, so its weight in the filled states and at the Fermi level can be too high.", "The f shell of La is empty in the free atom, so its count is mixed in from other states, and its weight in the filled states and at the Fermi level depends much on the projection.", "These states are calculated without spin–orbit coupling, which would split Bi 6p and Sb 5p."], "structure": {"origin_choice": 2, "cell": {"a": 4.659, "c": 11.024}, "sites": [["La", "2c", 0.25, 0.25, 0.2248], ["Pd", "2a", 0.75, 0.25, 0], ["Pd", "2c", 0.25, 0.25, 0.6431], ["Bi", "2b", 0.75, 0.25, 0.5], ["Sb", "2c", 0.25, 0.25, 0.8764]], "relaxed_in": "r²SCAN", "starting_structure": "a calculated one from the Open Quantum Materials Database"}, "values": {"filled_shells": {"La 5d": {"electrons_per_atom": 2.0, "centre_eV": -2.3, "lower_mark_eV": null, "upper_mark_eV": -0.4}, "La 4f": {"electrons_per_atom": 0.2, "centre_eV": -1.7, "lower_mark_eV": -4.5, "upper_mark_eV": -0.2}, "Pd 4d": {"electrons_per_atom": 9.3, "centre_eV": -3.26, "lower_mark_eV": -4.7, "upper_mark_eV": -1.7}, "Bi 6s": {"electrons_per_atom": 1.8, "centre_eV": -11.14, "lower_mark_eV": -12.9, "upper_mark_eV": -4.4}, "Bi 6p": {"electrons_per_atom": 3.3, "centre_eV": -3.39, "lower_mark_eV": -6.3, "upper_mark_eV": -0.8}, "Sb 5s": {"electrons_per_atom": 1.5, "centre_eV": -10.09, "lower_mark_eV": -10.6, "upper_mark_eV": -5.9}, "Sb 5p": {"electrons_per_atom": 3.5, "centre_eV": -3.41, "lower_mark_eV": -5.2, "upper_mark_eV": -0.7}}, "states_at_the_fermi_level_per_eV_per_atom": 0.5, "mean_states_per_eV_per_atom_in_ranges_from_the_fermi_level": {"−1.5 to 0 eV": 0.63, "−0.3 to 0 eV": 0.48, "0 to 0.3 eV": 0.38, "0 to 1.5 eV": 0.41}, "shares_at_the_fermi_level_percent": {"La 5d": 25, "Pd 4d": 24, "Sb 5p": 19, "Bi 6p": 17, "La 4f": 5, "Bi 6s": 3, "Sb 5s": 1, "the rest": 6}, "states_at_the_fermi_level_per_eV_per_atom_of_its_element": {"La 5d": 0.61, "La 4f": 0.12, "Pd 4d": 0.3, "Bi 6s": 0.066, "Bi 6p": 0.42, "Sb 5s": 0.023, "Sb 5p": 0.48}}, "ground_state": {"method": "r²SCAN", "program": "our DFT code", "energy_above_hull_meV_per_atom": 20, "magnetic_order": "none"}, "notes_on_the_results": {"notes": ["Part of La 5d lies far down, among the s bands, which pull its lower mark down to −7.0 eV, so that isn't given as a value.", "Within 1.5 eV of the Fermi level the density of states, per eV and atom and averaged over about 0.1 eV, is highest (2.05) at the upper end of that range. Within 1.5 eV of the Fermi level it is lowest (0.23) at +0.85 eV."]}, "run_times": {"this_property": ["Our DFT code, r²SCAN single point with density of states (10 atoms, 256 k-points, 1,176-point k-mesh for the density of states): 25 s on 16 vCPUs (AMD EPYC)."]}}